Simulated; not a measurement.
{"formula": "GaS", "space_group": "P6_3/mmc", "property": "sound speeds, the Debye temperature, and rough estimates of the thermal conductivity", "method": {"name": "Christoffel's equation for sound, starting from the crystal as relaxed in OFR2", "program": "VASP 6.6.1", "run_in": "OFR2", "by_quantity": ["Debye temperature, longitudinal speed of sound, transverse speed of sound: OFR2, from the elastic constants"], "in_general": "The elastic constants, from strained cells in the ground state's own method, give the speeds and the Debye temperature. Cahill's model gives the conductivity of a glass, and Slack's formula a rough one for the crystal, with no scattering calculated and the anharmonicity guessed from Poisson's ratio. In our test on 51 measured crystals, with r²SCAN's elastic constants, Slack's was typically off by a factor of 2.6, either way. The ground state's own program gives the stresses. Our own scripts fit the elastic constants to them, and apply the published formulas.", "caveats": ["OFR2 has no long-range dispersion forces, so any speed that rests on contacts between neutral layers, chains or molecules is unsure."]}, "notes": ["OFR2 has no long-range dispersion forces, so any speed that rests on contacts between neutral layers, chains or molecules is unsure."], "values": {"longitudinal_sound_speed_of_a_polycrystal_in_km/s": 3.58, "shear_sound_speed_of_a_polycrystal_in_km/s": 2.14, "Debye_mean_of_the_sound_speeds_in_km/s": 1.93, "highest_sound_speed_in_any_direction_in_km/s": 5.47, "lowest_sound_speed_in_any_direction_in_km/s": 1.26, "acoustic_impedance_of_a_polycrystal_in_MRayl": 13.8, "Debye_temperature_from_the_elastic_constants_in_K": 205, "least_lattice_thermal_conductivity_at_300_K_by_Cahill's_model_in_W/(m_K)": 0.53, "lattice_thermal_conductivity_at_300_K_by_Slack's_formula_in_W/(m_K)": 1.8}, "structure": {"cell": {"a": 3.574, "c": 15.896}, "sites": [["Ga", "4f", "1/3", "2/3", 0.1736], ["S", "4f", "1/3", "2/3", 0.6053]], "relaxed_in": "OFR2", "starting_structure": "a measured one from the Crystallography Open Database"}, "notes_on_the_results": {"notes": ["Sound, from the elastic constants by VASP's OFR2: in a polycrystal 3.58 km/s lengthwise and 2.14 in shear, from a bulk modulus of 25.8 GPa, a shear modulus of 17.7 GPa and a density of 3.85 g/cm³. Its acoustic impedance is 13.8 MRayl.", "The three waves' speeds in km/s are 5.47, 3.34 and 1.26 along a; 2.07, 1.26 and 1.26 along c. Over all directions they range from 1.26 to 5.47.", "Debye temperature: 205 K, from a mean speed of 1.93 km/s, which is over the single crystal's directions and weights the slowest waves most.", "Cahill's model gives 0.53 W/(m K) at 300 K for the conductivity that its lattice would have as a glass, which is roughly the least that it could have.", "Slack's formula gives 1.8 W/(m K) at 300 K, for 8 atoms in the primitive cell and a Grüneisen parameter of 1.37, which is only guessed from Poisson's ratio, 0.22. No scattering of phonons was calculated."]}, "run_times": {"this_calculation": ["The learned potential PET-OMat, finite-difference Hessian to precondition DFT's relaxation, 5 runs (8 atoms): 9 to 10 s each on 4 vCPUs (AMD EPYC), summing to 49 s.", "VASP, OFR2 relaxation in a fixed cell for the elastic constants, 5 runs (8 atoms, 128 k-points): from 58 s (2 steps) to 3.9 min (3 steps) on 16 vCPUs, summing to 12 min.", "Together these used 3.2 vCPU-hours."]}}